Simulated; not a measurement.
{"formula": "Li2Ca", "space_group": "Fd-3m", "property": "surface energy and work function", "of": {"face": "(1 1 1)", "terminations": ["Ca, with Li at 0.64 Å beneath it as cut", "3 Li, with Ca at 1.91 Å beneath it as cut"]}, "method": {"name": "r²SCAN on a slab", "program": "dft", "known_error": "In our r²SCAN tests, work functions were 0.2 eV too low on average and up to 0.7 (37 faces of 16 crystals), and five elements' mean surface energies within 21% of measurement; compounds' are untested."}, "notes": ["The surface stress is rough: in our test on one face of a metal, it went from 0.8 to 1.9 N/m with the mesh and the thickness.", "The cut breaks 26.8 Li–Ca (3.65 Å), 8.9 Li–Li (3.11 Å) and 3.0 Ca–Ca (3.81 Å) bonds per nm², for the two new faces together.", "The slab's two sides differ, so its energy and stress are their means, and any pair of numbers is in the order of the terminations.", "The slab is bare and stoichiometric. A learned potential (PET-OMat) chose its cut and starting positions, from which r²SCAN relaxed it, with its middle held. A reconstruction may have been missed, and no other thickness was tried."], "values": {"mean_surface_energy_J_per_m2": 0.53, "work_function_eV": [2.95, 3.11], "mean_tensile_surface_stress_averaged_over_directions_N_per_m": 0.0, "outer_atoms_move_out_from_slab_middle_A": [{"Ca": -0.08}, {"Li": -0.17}]}, "structure": {"origin_choice": 2, "cell": {"a": 8.808}, "sites": [["Li", "16c", 0, 0, 0], ["Ca", "8b", 0.375, 0.375, 0.375]], "relaxed_in": "r²SCAN", "starting_structure": "a measured one from the Crystallography Open Database", "slab": {"atoms": 18, "thickness_A": 15.3, "surface_cell": {"a": 6.23, "b": 6.23, "gamma": 120.0}}}, "ground_state": {"method": "r²SCAN", "program": "dft", "energy_above_hull_meV_per_atom": 0, "magnetic_order": "none"}, "notes_on_the_results": {"notes": ["Another cut of this face gives 0.58 J/m², as the mean of its two sides.", "Another cut of this face gives 0.62 J/m²."]}, "run_times": {"this_property": ["The learned potential PET-OMat, first guess at the structure, which DFT may not use (6 atoms): 7 s on 4 vCPUs (AMD EPYC).", "The learned potential PET-OMat, screening and relaxations of candidate slabs, 4 runs (at most 112 atoms): from 37 s (1 face) to 86 s (7 faces) on 16 vCPUs, summing to 3.5 min.", "r²SCAN relaxation in a fixed cell, 7 runs (cell with vacuum): from 14 s (18 atoms, 36 k-points, 3 steps) to 53 s (36 atoms, 24 k-points, 4 steps) on 16 vCPUs (AMD EPYC), summing to 4.3 min.", "r²SCAN single point, 9 runs: from 11 s (18 atoms, 81 k-points, cell with vacuum) to 59 s (36 atoms, 54 k-points, cell with vacuum) on 16 vCPUs, summing to 5.0 min.", "r²SCAN single point, 3 runs (6 atoms): from 24 s (1,053 k-points) to 27 s (1,323 k-points) on 4 vCPUs (AMD EPYC), summing to 76 s.", "Together these used 3.5 vCPU-hours.", "These runs were for 7 cuts of its faces together."]}}